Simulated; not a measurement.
{"title": "Sc dissolved in RhAl", "series": ["Guests in RhAl, on the Al site", "Guests in RhAl, on the Rh site", "Sc in intermetallic compounds, on a host atom's site"], "method": "Plane-wave PAW DFT in our DFT code, in a neutral periodic cell of the ideal crystal, of fixed size, at 0 K, with no zero-point energy or spin–orbit coupling. The learned potential PET-OMat-S 1.0 proposed starting structures, and gives none of the values. r²SCAN relaxed them with quicker settings: a 2×2×2 k-mesh, a smearing of 0.2 eV, coarser grids, larger cores for a host's late metals, and plane waves that fade out around 390 eV. r²SCAN's energies are single points at those structures, on a 8×8×8 mesh (interpolated from a coarser one) with that cutoff at 450 eV and a search for lower electronic and magnetic states, and are extrapolated from a smearing of 0.1 eV to none. PBEsol, RPBE and optB86b-vdW gave single points on the coarse mesh, with spin only where r²SCAN has moments and with those structures stretched to each one's own lattice, and take r²SCAN's correction for the mesh.", "definitions": "A solution energy is that of putting one guest atom in the crystal, and is positive where that costs energy. The guest comes from hexagonal close-packed Sc. A removed host atom goes to a reservoir at either of two limits. Each is where the host meets that pure element (face-centred cubic Rh; face-centred cubic Al) or, if that comes first, where the other element's vacancies cost nothing. Each method has its own limits, which are named as in r²SCAN. These are outer bounds, which ignore antisites, the host's other compounds and any that the guest would form. A relaxation volume is by how much the defect would swell a free crystal, from the cell's pressure. The strain energy is roughly what that swelling would take off the solution energy, and hasn't been taken off. A route's highest saddle includes the making of any vacancy, and so is its activation energy in equilibrium, along its easiest direction. Routes and sites that aren't listed aren't compared, and may be lower.", "known_errors": "These solution energies haven't been checked against measurements. In compounds, activation energies were on average 51% off the measured ones, and 9 of 10 were too high. That misses our mark for the values. In tests, a final mesh 1.6 times as dense moved 9 solution energies by 0.03 eV on average (0.9% of their size, and 0.06 eV at most). Cells of twice the size moved 15 solution energies by 0.05 eV on average (1.4% of their size, and 0.19 eV at most). VASP in our DFT code's place moved 9 solution energies by 0.01 eV on average (0.3% of their size, and 0.03 eV at most).", "doubts": ["Some of these results are doubtful; see the notes after them."], "host": {"name": "RhAl", "structure": "CsCl type", "space_group": "Pm-3m (221)", "r²SCAN lattice constants, Å": [2.979, 2.979, 2.979], "r²SCAN bulk modulus, GPa": 213, "supercell": "108 sites, at least 12.64 Å from their images", "formation energy, eV per atom": {"r²SCAN": -1.16, "PBEsol": -1.09, "RPBE": -1.06, "optB86b-vdW": -1.07}, "r²SCAN mean Bader charges, e": {"Rh": -2.15, "Al": 2.15}, "r²SCAN chemical potentials, in eV from the pure elements'": {"Rh-rich (where Al vacancies cost nothing)": {"Rh": -0.2, "Al": -2.13}, "Al-rich (where Rh vacancies cost nothing)": {"Rh": -1.98, "Al": -0.34}}}, "sites": {"on the Rh site": {"solution energy, eV": {"against pure Rh": {"r²SCAN": 2.54, "PBEsol": 2.38, "RPBE": 2.34, "optB86b-vdW": 2.29}, "Rh-rich (where Al vacancies cost nothing)": {"r²SCAN": 2.33, "PBEsol": 2.38, "RPBE": 2.11, "optB86b-vdW": 2.18}, "Al-rich (where Rh vacancies cost nothing)": {"r²SCAN": 0.55, "PBEsol": 0.44, "RPBE": 0.52, "optB86b-vdW": 0.44}}, "agreement": "r²SCAN, PBEsol, RPBE and optB86b-vdW put its value against pure Rh from 2.29 to 2.54 eV, a spread of 10% of r²SCAN's value.", "in r²SCAN": {"guest's nearest atoms' distances, Å": {"Al": [2.71, 2.71, 2.71, 2.71, 2.71, 2.71, 2.71, 2.71], "Rh": [2.94, 2.94, 2.94, 2.94, 2.95, 2.95]}, "guest's Bader charge, e": 1.34, "guest's Bader volume, Å³": 10.0, "guest's moment, μB": 0.0, "relaxation volume, Å³": 9.8, "those distances in the perfect crystal, Å": {"Al": [2.58, 2.58, 2.58, 2.58, 2.58, 2.58, 2.58, 2.58], "Rh": [2.98, 2.98, 2.98, 2.98, 2.98, 2.98]}, "guest's distance from the site, Å": 0.0, "largest move of a host atom, Å": 0.13, "strain energy of the fixed cell, eV": 0.04, "atoms around the guest (x y z from it, Å)": "Al -1.57 -1.56 1.57; Al 1.56 -1.56 1.57; Al -1.56 -1.56 -1.57; Al 1.56 -1.56 -1.57; Al -1.56 1.57 1.57; Al 1.56 1.57 1.57; Al -1.56 1.57 -1.57; Al 1.56 1.57 -1.57; Rh 0.00 -2.94 0.00; Rh -2.94 0.00 0.00; Rh 2.94 0.00 0.00; Rh 0.00 2.94 0.00; Rh 0.00 0.00 2.95; Rh 0.00 0.00 -2.95"}}, "on the Al site": {"solution energy, eV": {"against pure Al": {"r²SCAN": 0.1, "PBEsol": 0.08, "RPBE": 0.13, "optB86b-vdW": -0.03}, "Rh-rich (where Al vacancies cost nothing)": {"r²SCAN": -2.03, "PBEsol": -2.09, "RPBE": -1.77, "optB86b-vdW": -2.05}, "Al-rich (where Rh vacancies cost nothing)": {"r²SCAN": -0.24, "PBEsol": -0.16, "RPBE": -0.18, "optB86b-vdW": -0.32}}, "agreement": "r²SCAN, PBEsol, RPBE and optB86b-vdW put its value against pure Al from -0.03 to 0.13 eV, a spread of 160% of r²SCAN's value, and differ on its sign.", "in r²SCAN": {"guest's nearest atoms' distances, Å": {"Rh": [2.64, 2.64, 2.64, 2.64, 2.64, 2.64, 2.64, 2.64], "Al": [2.99, 2.99, 2.99, 2.99, 2.99, 3.0]}, "guest's Bader charge, e": 1.56, "guest's Bader volume, Å³": 8.8, "guest's moment, μB": 0.0, "relaxation volume, Å³": 6.3, "those distances in the perfect crystal, Å": {"Rh": [2.58, 2.58, 2.58, 2.58, 2.58, 2.58, 2.58, 2.58], "Al": [2.98, 2.98, 2.98, 2.98, 2.98, 2.98]}, "guest's distance from the site, Å": 0.0, "largest move of a host atom, Å": 0.06, "strain energy of the fixed cell, eV": 0.02, "atoms around the guest (x y z from it, Å)": "Rh -1.52 -1.52 1.52; Rh 1.52 -1.52 -1.52; Rh 1.52 -1.52 1.52; Rh -1.52 -1.52 -1.52; Rh -1.52 1.52 1.52; Rh 1.52 1.52 -1.52; Rh -1.52 1.52 -1.52; Rh 1.52 1.52 1.52; Al 0.00 0.00 2.99; Al 0.00 0.00 -2.99; Al 0.00 -2.99 0.00; Al 2.99 0.00 0.00; Al -2.99 0.00 0.00; Al 0.00 3.00 0.00"}}}, "compared": {"Rh-rich (where Al vacancies cost nothing)": {"lowest of these sites": {"r²SCAN": "Al site", "PBEsol": "Al site", "RPBE": "Al site", "optB86b-vdW": "Al site"}, "each route's highest saddle over the guest on its lowest site, or in a pair with a vacancy where that lies lower, eV": {"by Rh vacancies": {"r²SCAN": 9.72, "PBEsol": 9.89, "RPBE": 8.63, "optB86b-vdW": 9.29}, "by Al vacancies": {"r²SCAN": 2.26, "PBEsol": 2.24, "RPBE": 2.04, "optB86b-vdW": 2.17}}, "such a pair's depth under the lowest site, with its vacancy paid for and with no clusters, eV": {"on Al sites": {"r²SCAN": 0.03, "PBEsol": -0.01, "RPBE": 0.03, "optB86b-vdW": 0.03}}, "lowest of these routes": {"r²SCAN": "by Al vacancies", "PBEsol": "by Al vacancies", "RPBE": "by Al vacancies", "optB86b-vdW": "by Al vacancies"}}, "Al-rich (where Rh vacancies cost nothing)": {"lowest of these sites": {"r²SCAN": "Al site", "PBEsol": "Al site", "RPBE": "Al site", "optB86b-vdW": "Al site"}, "each route's highest saddle over the guest on its lowest site, eV": {"by Rh vacancies": {"r²SCAN": 4.34, "PBEsol": 4.09, "RPBE": 3.84, "optB86b-vdW": 4.06}, "by Al vacancies": {"r²SCAN": 4.01, "PBEsol": 4.18, "RPBE": 3.59, "optB86b-vdW": 3.87}}, "lowest of these routes": {"r²SCAN": "by Al vacancies", "PBEsol": "by Rh vacancies", "RPBE": "by Al vacancies", "optB86b-vdW": "by Al vacancies"}}}, "notes_on_the_results": {"doubts": ["In r²SCAN the guest and a vacancy on the Rh sites still attract by 0.23 eV when 5.16 Å apart. If that comes from the cell's size, that site's solution, binding and activation energies are off by up to as much.", "The route by Rh vacancies has doubts, which its own record lists."]}, "run_times": ["r²SCAN relaxation of the perfect supercell, in our DFT code (108 atoms): 87 s on 16 vCPUs (AMD EPYC).", "r²SCAN single points at the full cutoff, on the fine mesh with a search for lower electronic states, and on the coarse mesh, in our DFT code, 3 runs (108 atoms): 43 to 48 s each on one H100.", "single points in PBEsol, RPBE, optB86b-vdW, in our DFT code, 3 runs (108 atoms): 10 to 12 s each on one H100.", "relaxations of a reference crystal or molecule in each functional, in our DFT code, 8 runs (1 to 2 atoms): 5 to 20 s each on 8 vCPUs (AMD EPYC).", "a search for single sites' forms with the learned potential PET-OMat-S 1.0, which only proposes structures, 2 runs (108 atoms): 45 to 46 s each on 4 vCPUs (AMD EPYC).", "r²SCAN relaxations of one site, in our DFT code, 2 runs (108 atoms): 43 to 45 s each on 8 vCPUs (AMD EPYC 9755)."]}